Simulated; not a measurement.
{"material": "AlN with Zn on 16.7% of the cation sites and Si on 16.7% of the cation sites, as a (0001) film at +2% biaxial strain", "series": ["AlN with 8 X on cation sites and 8 Si on cation sites, in a cell of 48 formula units, as a film at +2% strain: the element X changes", "AlN with 8 Zn on cation sites and 8 X on cation sites, in a cell of 48 formula units, as a film at +2% strain: the element X changes", "AlN with n Zn on cation sites and n Si on cation sites, in a cell of 48 formula units, as a film at +2% strain: the number n changes", "AlN with 8 Zn on cation sites and 8 Si on cation sites, in a cell of 48 formula units, as a film: the strain changes"], "method": "Plane-wave PAW DFT in our DFT code, with static nuclei, in a neutral periodic cell of 48 formula units, Al32Zn8Si8N48. Structures were searched with the learned potential PET-MAD, which also proposed the steps, and relaxed on r²SCAN+rVV10's forces at the k-point (¼, ¼, ¼). Values in r²SCAN, PBEsol and LDA are each relaxed again in that functional, on its own lattice, and HSE06's are single points on the r²SCAN+rVV10 structures. Energies, gaps and charges are taken on four k-points that include Γ, after a search for lower electronic states, which also tries spin in the main method, and in the others if the gap is narrow. A gap is between the last filled and the first empty level there, a defect's included. The smooth cutoff is centred at 570 eV, or 510 eV in HSE06. The film is a bulk cell with no surfaces, whose plane is held at this strain from the same composition's stress-free wurtzite phase (positive is tensile). Its height is free. The cations are in one fixed quasi-random arrangement. Coordinations are Hoppe's effective ones, with their weighted bond lengths. The dopants' and vacancies' sites aren't searched again in the reversed state, so it can differ in energy. Uniform reversal is a climbing elastic band on which the columns of atoms along c are held in step. The atoms are otherwise free. A barrier is its top over the starting state. That top wasn't tested for a second unstable direction, so a lower way may lie beside it. The polarisation is half the charge that a reversal moves along c, by Berry phases. Those phases, and the images' and the reversed state's energies, are at (¼, ¼, ¼). The steepest slope is the field along c at which the band's own path would run downhill throughout. Nothing is relaxed in a field, so it only estimates the intrinsic coercive field. Real films switch by nuclei and moving walls, at lower fields. The free path holds no atoms, and its barrier depends on the cell's size. It was searched with PET-MAD, on which its way between the saddles rests. The other methods have only the saddle that is highest in the main one.", "known_errors": ["The checks against measurements give mean differences, for r²SCAN+rVV10 unless another method is named. Our marks were set beforehand. A value's is in brackets, and changes between compositions or stresses have to be within 50% of their size, with 80% going the right way.", "The polarisation, against the remanent one of AlScN, AlBN, AlYN, AlGdN, GaScN and ZnMgO films: 7% off on 15 values (mark 10%); the changes are 37% off; 6 of 6 go the right way. This met our marks.", "The steepest slope of a uniform reversal's energy against its polarisation, in stress-free cells, against alloy films' coercive fields: 4.0 times as large on 9 values (mark 50%). This missed our marks. In clamped AlScN it's 6 times. Films switch by nuclei and moving walls.", "That slope's relative changes, against those of coercive fields: the changes are 39% off; 12 of 14 go the right way. This met our marks.", "Barriers have no measured values. Other dopants weren't checked, nor the effects of vacancies.", "VASP's r²SCAN+rVV10 differs by 1% on 6 barriers (of 228 meV per formula unit on average).", "In undoped crystals, on 24 barriers (of 409 meV per formula unit on average), the differences from the RPA are 3% for r²SCAN+rVV10, 4% for r²SCAN, 8% for PBEsol, 4% for LDA and 2% for HSE06.", "The free path is searched twice, the second time harder, and the lower sound one is kept. ", "Our DFT code warns that the Berry phases' mesh is coarse, but 2×2×4 k-points changed 7 polarisations by 0.2% at most.", "Another quasi-random arrangement of the dopants changed 12 uniform barriers by 4% on average, and 19 meV per formula unit at most."], "starting_state": {"r²SCAN+rVV10": {"a_A": 3.16, "c_A": 4.941, "c_over_a": 1.564, "mean_u": 0.3844, "least_and_most_buckling_of_a_column_A": [0.46, 0.69], "volume_per_cation_site_A3": 21.37, "by_element": {"Al": {"coordination": 3.9, "bond_A": 1.9, "bader_charge_e": 2.5}, "Zn": {"coordination": 3.8, "bond_A": 2.029, "bader_charge_e": 1.11}, "Si": {"coordination": 3.9, "bond_A": 1.78, "bader_charge_e": 3.13}, "N": {"coordination": 3.7, "bond_A": 1.883, "bader_charge_e": -2.37}}, "mean_stress_in_the_plane_GPa": 8.5}, "gap_eV": {"r²SCAN+rVV10": 3.0, "HSE06": 3.86}}, "uniform_reversal": {"by the layered hexagonal structure": {"motion": "Each buckled layer flattens, and buckles the other way.", "barrier_meV_per_formula_unit": {"r²SCAN+rVV10": 381.9, "r²SCAN": 388.3, "PBEsol": 343.2, "LDA": 350.4, "HSE06": 384.0}, "polarisation_uC_per_cm2": {"r²SCAN+rVV10": 129.5, "r²SCAN": 129.3, "PBEsol": 128.4, "LDA": 130.5}, "steepest_slope_as_a_field_there_and_back_MV_per_cm": {"r²SCAN+rVV10": [35.2, 35.1], "r²SCAN": [35.6, 35.5], "PBEsol": [31.7, 31.6], "LDA": [32.8, 32.7]}, "reversed_state's_energy_meV_per_formula_unit": {"r²SCAN+rVV10": -0.1, "r²SCAN": 0.0, "PBEsol": -0.1, "LDA": -0.2}, "r²SCAN+rVV10": {"anions'_mean_travel_against_the_cations_A": 1.142, "effective_charge_of_an_anion_over_that_travel_e": -3.02, "images": {"charge_switched_uC_per_cm2": [0.0, 7.4, 18.3, 35.4, 61.4, 94.0, 130.0, 165.7, 198.3, 223.9, 240.6, 251.6, 259.0], "energy_meV_per_formula_unit": [0.0, 18.7, 68.4, 146.6, 251.1, 344.4, 382.2, 344.6, 249.2, 144.8, 67.8, 18.5, -0.1], "largest_force_left_eV_per_A": 0.05}}, "top": {"r²SCAN+rVV10": {"a_A": 3.16, "c_A": 4.418, "c_over_a": 1.398, "mean_u": 0.5005, "least_and_most_buckling_of_a_column_A": [-0.01, 0.0], "volume_per_cation_site_A3": 19.1, "by_element": {"Al": {"coordination": 3.7, "bond_A": 1.862, "bader_charge_e": 2.52}, "Zn": {"coordination": 3.8, "bond_A": 1.967, "bader_charge_e": 1.15}, "Si": {"coordination": 3.5, "bond_A": 1.746, "bader_charge_e": 3.16}, "N": {"coordination": 3.5, "bond_A": 1.845, "bader_charge_e": -2.4}}, "mean_stress_in_the_plane_GPa": -17.1}, "gap_eV": {"r²SCAN+rVV10": 2.87, "HSE06": 3.77}}}}, "lowest_free_path_found": {"search": "PET-MAD relaxed 10 paths, towards 1 reversed state. The one that was kept, by its r²SCAN+rVV10 top, began as the route by the layered hexagonal structure, taken by single columns. It has 18 high summits in PET-MAD, of which r²SCAN+rVV10 refined 1.", "barrier_meV_per_formula_unit": {"r²SCAN+rVV10": 88.7, "r²SCAN": 86.0, "PBEsol": 85.5, "LDA": 88.4, "HSE06": 86.9}, "r²SCAN+rVV10": {"barrier_eV_per_cell": 4.26, "barrier_over_the_lowest_uniform_one": 0.23, "columns_at_the_top": {"under a fifth of the way": 11, "on their way": 1, "over four fifths of the way": 12}}, "top": {"r²SCAN+rVV10": {"a_A": 3.16, "c_A": 4.997, "c_over_a": 1.581, "mean_u": 0.5092, "least_and_most_buckling_of_a_column_A": [-0.69, 0.7], "volume_per_cation_site_A3": 21.6, "by_element": {"Al": {"coordination": 3.9, "bond_A": 1.896, "bader_charge_e": 2.5}, "Zn": {"coordination": 3.8, "bond_A": 2.021, "bader_charge_e": 1.11}, "Si": {"coordination": 3.7, "bond_A": 1.773, "bader_charge_e": 3.12}, "N": {"coordination": 3.7, "bond_A": 1.88, "bader_charge_e": -2.37}}, "mean_stress_in_the_plane_GPa": 7.6}, "gap_eV": {"r²SCAN+rVV10": 2.81, "HSE06": 3.68}}}, "changes": {"from": "AlN with Zn on 16.7% of the cation sites and Si on 16.7% of the cation sites, as a (0001) film at 0% biaxial strain", "the barrier to uniform reversal by the layered hexagonal structure, in meV per formula unit": {"r²SCAN+rVV10": -127.5, "r²SCAN": -122.7, "PBEsol": -126.8, "LDA": -133.5, "HSE06": -126.2, "methods_agree_on_the_sign": "yes"}, "the barrier on the lowest free path found, in meV per formula unit": {"r²SCAN+rVV10": -4.3, "r²SCAN": -3.6, "PBEsol": -5.1, "LDA": -5.6, "HSE06": -3.7, "methods_agree_on_the_sign": "yes"}, "the polarisation that reverses by the layered hexagonal structure, in μC/cm²": {"r²SCAN+rVV10": -8.7, "r²SCAN": -8.4, "PBEsol": -9.0, "LDA": -9.3, "methods_agree_on_the_sign": "yes"}}, "r²SCAN+rVV10_structure_at_the_top_by_the_layered_hexagonal_structure": {"cell_A": [[9.48, 0.0, 0.0], [0.0, 10.946, 0.0], [0.0, 0.0, 8.835]], "fractional_positions": {"Al": "0.0025 0.9973 0.9756; 0.1678 0.2504 0.9777; 0.9992 0.1652 0.2198; 0.9998 0.9959 0.4653; 0.1677 0.2503 0.4625; 0.0013 0.1640 0.7211; 0.1617 0.4135 0.7188; 0.9989 0.6686 0.2253; 0.1717 0.9126 0.2207; 0.0047 0.5009 0.4672; 0.9927 0.6652 0.7148; 0.1653 0.9176 0.7211; 0.3372 0.1666 0.2262; 0.4972 0.4187 0.2208; 0.4950 0.2539 0.4899; 0.3313 0.4996 0.9475; 0.5003 0.7490 0.9614; 0.5010 0.9176 0.2149; 0.5008 0.7488 0.4825; 0.5046 0.9199 0.7294; 0.8362 0.2529 0.9657; 0.6623 0.1728 0.2266; 0.6666 0.0007 0.4677; 0.8345 0.2465 0.4763; 0.6678 0.1657 0.7173; 0.8381 0.4147 0.7065; 0.6692 0.4940 0.9580; 0.8287 0.9179 0.2071; 0.6625 0.5007 0.4858; 0.8292 0.7550 0.4699; 0.6739 0.6685 0.7286; 0.8323 0.9193 0.7332", "Zn": "0.1712 0.4184 0.2206; 0.3337 0.0030 0.9688; 0.3363 0.9990 0.4737; 0.3264 0.1585 0.7133; 0.5030 0.4180 0.7222; 0.3389 0.6734 0.7291; 0.6641 0.0110 0.9734; 0.8333 0.7479 0.9682", "Si": "0.0032 0.4986 0.9716; 0.1658 0.7449 0.9526; 0.1659 0.7466 0.4892; 0.4974 0.2544 0.9563; 0.3335 0.6652 0.2162; 0.3307 0.5022 0.4931; 0.8316 0.4180 0.2349; 0.6652 0.6617 0.2177", "N": "0.0024 0.9958 0.2201; 0.1637 0.2463 0.2176; 0.0001 0.1649 0.4655; 0.1740 0.4231 0.4819; 0.0007 0.9999 0.7212; 0.1571 0.2525 0.7231; 0.9989 0.1653 0.9760; 0.1580 0.4228 0.9577; 0.9840 0.5010 0.2218; 0.1746 0.7413 0.2228; 0.0083 0.6688 0.4677; 0.1581 0.8980 0.4712; 0.9975 0.5017 0.7184; 0.1564 0.7486 0.7204; 0.0156 0.6553 0.9731; 0.1553 0.8956 0.9713; 0.3317 0.9977 0.2180; 0.5018 0.2566 0.2184; 0.3338 0.1759 0.4542; 0.4889 0.4273 0.4620; 0.3331 0.9857 0.7248; 0.5036 0.2468 0.7293; 0.3422 0.1839 0.9865; 0.4981 0.4150 0.9814; 0.3392 0.5130 0.2263; 0.4984 0.7353 0.2231; 0.3231 0.6632 0.4619; 0.5088 0.9078 0.4615; 0.3255 0.5005 0.7140; 0.5137 0.7516 0.7234; 0.3238 0.6686 0.9834; 0.5049 0.9076 0.9829; 0.6682 0.0070 0.2351; 0.8329 0.2624 0.2218; 0.6645 0.1742 0.4732; 0.8343 0.4177 0.4663; 0.6690 0.0022 0.7057; 0.8356 0.2510 0.7202; 0.6609 0.1889 0.9714; 0.8459 0.4230 0.9758; 0.6756 0.4993 0.2230; 0.8233 0.7441 0.2330; 0.6651 0.6626 0.4555; 0.8347 0.9180 0.4673; 0.6796 0.5044 0.7212; 0.8339 0.7515 0.7049; 0.6587 0.6563 0.9907; 0.8374 0.9194 0.9731"}}, "run_times": ["one route's r²SCAN+rVV10 relaxations and elastic bands in our DFT code, with starts and steps from PET-MAD (96 atoms): 536 s on 8 vCPUs (AMD EPYC 9755).", "a search for paths with PET-MAD, and its r²SCAN+rVV10 saddles in our DFT code, 2 runs (96 atoms): 3,170 to 5,313 s each on 16 vCPUs (AMD EPYC 9755, Intel Xeon 6975P-C).", "r²SCAN+rVV10 single points in our DFT code, with a search for lower electronic states and Bader charges (96 atoms): 265 s on 8 vCPUs (AMD EPYC 9755).", "the phases, bands and saddle relaxed again in r²SCAN, in our DFT code, with steps from PET-MAD (96 atoms): 365 s on 8 vCPUs (AMD EPYC 9755).", "r²SCAN single points in our DFT code, with a search for lower electronic states (96 atoms): 78 s on 8 vCPUs (AMD EPYC 9755).", "the phases, bands and saddle relaxed again in PBEsol, in our DFT code, with steps from PET-MAD (96 atoms): 401 s on 8 vCPUs (AMD EPYC 9755).", "PBEsol single points in our DFT code, with a search for lower electronic states (96 atoms): 49 s on 8 vCPUs (AMD EPYC 9755).", "the phases, bands and saddle relaxed again in LDA, in our DFT code, with steps from PET-MAD (96 atoms): 459 s on 8 vCPUs (AMD EPYC 9755).", "LDA single points in our DFT code, with a search for lower electronic states (96 atoms): 46 s on 8 vCPUs (AMD EPYC 9755).", "HSE06 single points in our DFT code, with a search for lower electronic states (96 atoms): 23 s on one H100.", "r²SCAN+rVV10 single points in our DFT code, with a search for lower electronic states and Berry phases (96 atoms): 168 s on 8 vCPUs (AMD EPYC 9755).", "r²SCAN single points in our DFT code, with a search for lower electronic states and Berry phases (96 atoms): 145 s on 8 vCPUs (AMD EPYC 9755).", "PBEsol single points in our DFT code, with a search for lower electronic states and Berry phases (96 atoms): 83 s on 8 vCPUs (AMD EPYC 9755).", "LDA single points in our DFT code, with a search for lower electronic states and Berry phases (96 atoms): 77 s on 8 vCPUs (AMD EPYC 9755)."]}